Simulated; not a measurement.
{"formula": "Y3GaO6", "space_group": "Cmc2_1", "property": "band gap under pressure", "method": {"name": "r²SCAN, from cells of slightly less and more volume with the shape and atoms relaxed, at 0 K", "program": "dft", "known_error": "In our tests of r²SCAN on nine mostly stiff crystals without moments, the gap's dE/d ln V was on average 1.0 eV from the measured one and its dE/dP 7 meV per GPa, though a soft crystal's error per GPa can be many times that."}, "notes": ["The remaining notes are on the crystal's structure and ground state.", "The gap in r²SCAN is typically 20 to 30% too narrow, by our tests."], "structure": {"cell": {"a": 8.845, "b": 11.095, "c": 5.403}, "sites": [["Y", "4a", 0, 0.1023, 0], ["Y", "8b", 0.1933, 0.3946, 0.0467], ["Ga", "4a", 0, 0.3068, 0.5786], ["O", "4a", 0, 0.2849, 0.2421], ["O", "4a", 0, 0.4601, 0.7219], ["O", "8b", 0.1575, 0.2361, 0.7565], ["O", "8b", 0.1604, 0.0167, 0.2742]], "relaxed_in": "r²SCAN", "starting_structure": "a calculated one from the Materials Project"}, "values": {"gap_slope_with_pressure_meV_per_GPa": 23.2, "gap_slope_with_log_volume_eV": -3.47, "least_direct_gap_slope_with_log_volume_eV": -3.89, "hydrostatic_bulk_modulus_GPa": 149}, "ground_state": {"method": "r²SCAN", "program": "dft", "energy_above_hull_meV_per_atom": 1, "band_gap_eV": 4.43, "magnetic_order": "none"}, "notes_on_the_results": {"notes": ["With 2% less and more volume (steps of 0.02 in ln V), and the shape and atoms relaxed, the pressure changes by +3.13 and −2.85 GPa, which is a bulk modulus of 149 GPa. Each 1% of volume changes a by 0.35%, b by 0.39% and c by 0.26%.", "The r²SCAN gap changes by +69 meV when squeezed and by −70 meV when stretched, so dE/d ln V is −3.47 eV and dE/dP is 23.2 meV per GPa.", "The least direct gap changes by +77 meV when squeezed and by −78 meV when stretched, so its dE/d ln V is −3.89 eV and its dE/dP is 26.0 meV per GPa."]}, "run_times": {"this_property": ["r²SCAN relaxation in a fixed cell, 6 runs (20 atoms, 180 k-points): from 34 s to 1.8 min (both of those: 5 steps) on 16 vCPUs, summing to 7.6 min.", "r²SCAN single point with band energies, 3 runs (20 atoms, 48 k-points): from 14 s (bands at 19 k-points) to 17 s (bands at 31 k-points) on 4 vCPUs (AMD EPYC), summing to 48 s.", "Together these used 2.1 vCPU-hours."]}}